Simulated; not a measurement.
{"formula": "HfVCr", "space_group": "Imma", "property": "plasma frequency and Fermi velocity", "method": {"name": "r²SCAN", "program": "The DFT code and BoltzTraP2 26.3.1", "known_error": "In our tests on 28 metals, its plasma frequencies missed the measured ones by 13% in the median and were mostly too high, most of all in the magnets Fe and FeSn, at 1.7 and 2.6 times the measured."}, "notes": ["BoltzTraP2 interpolated the bands from 2920 irreducible k-points. The sums over the Fermi surface are at 300 K, without spin–orbit coupling. The plasma frequency is Drude's, unscreened. All electrons are taken to have one mean free path λ, which isn't calculated. Correlations that make electrons heavier are left out.", "These are the figures of the magnetic order that is given, and can change much with that order.", "The remaining notes are on the crystal's structure and ground state.", "r²SCAN puts the magnetic metals Cr, Fe and Co too low in energy beside many of their compounds, so one that has been made can seem unstable, most of all where that element is among its competing phases.", "r²SCAN can give a metal moments that are too large, or that the real one lacks, and can choose the wrong order."], "caution": "The crystal's structure or ground state is in some doubt; see the notes after the results.", "structure": {"cell": {"a": 5.069, "b": 5.143, "c": 7.354}, "sites": [["Hf", "4e", 0, 0.25, 0.6259], ["V", "4a", 0, 0, 0], ["Cr", "4c", 0.25, 0.25, 0.25]], "relaxed_in": "r²SCAN", "starting_structure": "a calculated one from the Open Quantum Materials Database"}, "values": {"plasma_frequency_eV": 3.02, "rms_fermi_velocity_1e5_m_per_s": 1.94, "resistivity_times_mean_free_path_1e-16_ohm_m2": 11.5, "lowest_plasma_frequency_eV": 2.96, "highest_plasma_frequency_eV": 3.07, "resistivity_times_mean_free_path_along_best_axis_1e-16_ohm_m2": 11.4, "resistivity_times_mean_free_path_along_worst_axis_1e-16_ohm_m2": 11.7}, "ground_state": {"method": "r²SCAN", "program": "dft", "energy_above_hull_meV_per_atom": 32, "magnetic_order": "antiferromagnetic"}, "notes_on_the_results": {"notes": ["The plasma frequency is 3.07 eV along b, 3.01 along c and 2.96 along a, with a root mean square of 3.02. On their own k-mesh, these sums have 1.48 states per eV and atom at the Fermi level.", "The resistivity times λ is 11.4 × 10⁻¹⁶ Ω m² along a, 11.5 along b and 11.7 along c, with a harmonic mean of 11.5.", "The remaining notes are on the crystal's structure and ground state.", "In its magnetic order, a distortion strains the crystal by up to 0.5%, which is averaged out in the structure that is given."]}, "run_times": {"this_property": ["r²SCAN single point with band energies, 8 runs (6 atoms, 10×10×10 k-mesh, spin-polarised): from 68 s (bands at 549 k-points) to 84 s (bands at 974 k-points) on 16 vCPUs (AMD EPYC), summing to 9.9 min.", "BoltzTraP2, band interpolation and Boltzmann transport, 3 runs (6 atoms, 14 bands): from 11 s (365 irreducible k-points) to 61 s (2,920 irreducible k-points) on 4 vCPUs (AMD EPYC), summing to 86 s.", "Together these used 2.7 vCPU-hours."]}}